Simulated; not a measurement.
{"formula": "PaBr11", "space_group": "P-1", "property": "refractive index and optical absorption", "method": {"name": "r²SCAN+rVV10 by independent particles, moved to HSE06's gap, without excitons, local fields, phonons or spin–orbit coupling", "program": "dft", "known_error": "In our tests on 54 crystals with direct gaps over 1.2 eV, it missed the refractive index measured below the gap by 3% on average, while Abbe numbers were about a quarter too high, and absorption near the edge was often only half the measured."}, "notes": ["The onsets share the error of HSE06's gap. In our three tests on gaps that end in an empty f level, HSE06 without spin–orbit coupling lay 0 to 1.1 eV above the measured optical gap.", "Coordinates of k are in the reciprocal axes of the conventional cell.", "The remaining notes are on the crystal's structure and ground state.", "Few compounds of Pa have been made, so a missing competing phase is likelier than usual.", "Where empty 5f levels set the gap, that in r²SCAN+rVV10 can be far narrower than a hybrid functional's, and we haven't tested it against measurement."], "caution": "The crystal's structure or ground state is in some doubt; see the notes after the results.", "values": {"refractive_index_at_long_wavelengths": 2.21, "electronic_permittivity": 4.86, "refractive_index_at_589_nm": 2.41, "refractive_index_at_589_nm_by_polarisation": {"at 30° from b": 1.89, "at 55° from c": 2.36, "at 43° from a": 2.88}, "birefringence_at_long_wavelengths": 0.737, "birefringence_at_589_nm": 0.985, "abbe_number": 6.4, "onset_of_direct_absorption_at_1_per_μm_eV": 2.9, "onset_above_band_gap_eV": 0.08, "onset_of_direct_absorption_at_10_per_μm_eV": 3.12, "direct_absorption_at_589_nm_per_μm": 0, "efficiency_of_an_ideal_solar_cell_0.5_μm_thick_by_direct_absorption_percent": 5.6}, "structure": {"cell": {"a": 7.16, "b": 7.524, "c": 8.421, "alpha": 93.13, "beta": 92.68, "gamma": 70.13}, "sites": [["Pa", "1a", 0, 0, 0], ["Br", "1g", 0, 0.5, 0.5], ["Br", "2i", 0.1367, 0.9335, 0.2994], ["Br", "2i", 0.2471, 0.1909, 0.9585], ["Br", "2i", 0.2817, 0.6586, 0.9], ["Br", "2i", 0.3375, 0.2595, 0.5729], ["Br", "2i", 0.4778, 0.7133, 0.6555]], "relaxed_in": "r²SCAN+rVV10", "starting_structure": "a guess, made by putting other elements into another crystal's structure, and relaxing or resizing it with learned potentials"}, "ground_state": {"method": "r²SCAN+rVV10", "program": "dft", "energy_above_hull_meV_per_atom": 15, "magnetic_order": "none"}, "notes_on_the_results": {"notes": ["Every transition is moved up by 0.89 eV, which makes the least direct gap 2.90 eV, as in HSE06. The band gap in HSE06 is 2.81 eV, and without phonons nothing is absorbed between the two.", "The transition across r²SCAN+rVV10's least direct gap, at a point near k = (0, 0.22, 0.42), is weak: its Kane energy 2|p|²/m is 0.06 eV, as a mean over polarisations. No transition at that point up to 3.0 eV higher has a mean Kane energy of 1 eV.", "Some polarisation reaches 1 per μm at 2.90 eV, and at 3.14 eV all of them do, a spread of 0.24 eV. The first polarisation lies at 38° from c and the last at 29° from b, 84° apart.", "Up to 10 eV, the mean ε₂, smoothed by 0.1 eV, has peaks of 7.8 at 3.8 eV and 3.1 at 6.7 eV.", "Sunlight (AM1.5G) offers 3.0 mA/cm² above the band gap of 2.81 eV, of which a film 500 nm thick on a mirror, with no reflection at its front, absorbs 2.4 by direct transitions. With only the radiative loss of a perfect absorber with that gap, a film's efficiency would be 5.6%.", "Local fields would lower the index and the absorption most for light polarised perpendicular to its chains. If p, d or f levels of Pa form a band edge, spin–orbit coupling mixes them, which can brighten a weak or forbidden transition, though not one that parity forbids, and can shrink the spread between polarisations. r²SCAN+rVV10 misplaces the f levels of Pa, so the transitions from or to them are unreliable.", "The remaining notes are on the crystal's structure and ground state.", "The crystal's relaxation moved far from the starting structure."]}, "run_times": {"this_property": ["HSE06 single point with band energies (12 atoms, 24 k-points, bands at 9 k-points): 2.0 min on 32 vCPUs (Intel Xeon).", "r²SCAN+rVV10 single point with independent-particle optics (12 atoms, 48 k-points, 130 bands, k·p interpolation between the k-points): 15 s on 16 vCPUs (AMD EPYC).", "r²SCAN+rVV10 single point with independent-particle optics (12 atoms, 48 k-points, 1 k-point for the optics, 37 empty bands): 26 s on 16 vCPUs (AMD EPYC).", "Together these used 74 vCPU-minutes."]}}